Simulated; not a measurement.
{"formula": "La2CoNi2", "space_group": "Immm", "property": "magnetic ground state among collinear orders", "method": {"name": "r²SCAN", "program": "dft", "known_error": "On metals of V to Ni other than oxides and halides in our tests, it told rightly whether a magnet has a net moment or is an antiferromagnet in 82 of 96, made strong magnets' net moments 14% too large on average, and gave moments to 13 of 22 that have no magnetic order. Its competing phases and elements may have used any of our builds. Put on one zero, their energies agreed within 0.13 meV per atom in nine of ten, but about one magnetic run in fifty ended in another state."}, "notes": ["The moments are spins alone, and a site's is that within a sphere whose radius is about 0.4 of its atom's shortest bond.", "r²SCAN puts the magnetic metals Cr, Fe and Co too low in energy beside many of their compounds, so one that has been made can seem unstable, most of all where that element is among its competing phases.", "Plain r²SCAN's moments in the antiferromagnetic metals that we tested were about right where the measured ones are large, but 1 to 2 μB too high where those are about 2 μB or less. Plain r²SCAN also gives moments, small or large, to many metals that have no magnetic order."], "caution": "Some of these results are doubtful; see the notes after them.", "structure": {"cell": {"a": 4.232, "b": 5.126, "c": 9.097}, "sites": [["La", "4i", 0, 0, 0.3151], ["Co", "2b", 0, 0.5, 0.5], ["Ni", "4g", 0, 0.2366, 0]], "relaxed_in": "r²SCAN", "starting_structure": "a calculated one from the Alexandria database"}, "values": {"magnetic_order": "antiferromagnetic", "kind_of_order_is_decided_in_this_method": true, "net_moment_μB_per_formula_unit": 0.0, "site_moments_μB": {"La": [0.09, -0.09], "Co": [1.82, -1.82], "Ni": [0.42, -0.42]}, "list_of_orders": [{"order": "the ground state's order (spins opposed in none of the Co–Co pairs at 4.22 Å, none at 5.10 Å and all at 5.66 Å)", "energy_meV_per_magnetic_atom": -76}, {"order": "spins opposed in none of the Co–Co pairs at 4.22 Å, all at 5.10 Å and half at 5.66 Å", "energy_meV_per_magnetic_atom": -38}, {"order": "parallel spins", "energy_meV_per_magnetic_atom": 0}, {"order": "spins opposed in all of the Co–Co pairs at 4.22 Å, none at 5.10 Å and half at 5.66 Å", "energy_meV_per_magnetic_atom": 118}]}, "ground_state": {"method": "r²SCAN", "program": "dft", "energy_above_hull_meV_per_atom": 60}, "notes_on_the_results": {"notes": ["By their coarse meshes of k-points, the list's energies can be several meV off.", "Spins are parallel out to 5.13 Å, and opposed in all of the Co–Co pairs at 5.63 Å and in none at 6.65 Å. The spins form alternating (001) layers, 4.5 Å apart.", "This is the lowest state found from seven collinear starts. The list's distances and energies, per Co, are from rougher runs with fewer k-points, on the structure relaxed from parallel spins. With the two compared states relaxed and with the full k-points, this state lies 78 meV per Co below parallel spins. The list leaves out further states, from +123 up."]}}